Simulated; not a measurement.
{"formula": "CoNbTe2", "space_group": "P3m1", "property": "electric field gradients and quadrupole couplings", "method": {"name": "r²SCAN+rVV10", "program": "dft", "known_error": "In our tests on 74 crystals, 83 quadrupole couplings of various elements lay typically 10% from the measured ones, and within 25% four times in five, though small ones can be far off."}, "notes": ["The gradients are for atoms at rest. Vzz is the tensor's principal value of largest size. A coupling is the size of eQVzz/h, for the isotope's tabulated quadrupole moment Q (Stone, IAEA, INDC(NDS)-0833, 2021). A site's number counts its element's sites in the structure's order.", "Spin–orbit coupling is left out, which can move the gradients at and beside Te. In our tests it moved some heavy elements' by next to nothing, and Bi's in Bi₂Se₃ by over half.", "The remaining notes are on the crystal's structure and ground state.", "Without spin–orbit coupling, a narrow gap in r²SCAN+rVV10 of a compound of Sb, Te, Hg or Tl can be too wide as well as too narrow."], "structure": {"cell": {"a": 3.987, "c": 6.887}, "sites": [["Co", "1a", 0, 0, 0], ["Nb", "1b", "1/3", "2/3", 0.1216], ["Te", "1a", 0, 0, 0.3644], ["Te", "1c", "2/3", "1/3", 0.8307]], "relaxed_in": "r²SCAN+rVV10", "starting_structure": "a guess, made by putting other elements into another crystal's structure, and relaxing or resizing it with learned potentials"}, "values": {"sites": {"Co": {"Vzz_1e21_V_per_m2": -0.25, "asymmetry": 0.0, "isotope": "59Co", "quadrupole_coupling_size_MHz": 2.49, "highest_NQR_line_MHz": 0.535}, "Nb": {"Vzz_1e21_V_per_m2": 3.3, "asymmetry": 0.0, "Vzz_axis": "along c", "isotope": "93Nb", "quadrupole_coupling_size_MHz": 25.6, "highest_NQR_line_MHz": 4.26}, "Te1": {"Vzz_1e21_V_per_m2": 22.0, "asymmetry": 0.0}, "Te2": {"Vzz_1e21_V_per_m2": -13.5, "asymmetry": 0.0}}}, "ground_state": {"method": "r²SCAN+rVV10", "program": "dft", "energy_above_hull_meV_per_atom": 0, "magnetic_order": "none"}, "notes_on_the_results": {"notes": ["By Löwdin's projections, Nb's d orbitals hold 4.28 electrons, and dxy + dx²−y² − (dxz + dyz)/2 − dz² is +0.12, with z along the axis of Vzz. These counts move charge from anions to cations, so they compare only between sites with like neighbours, and to about 0.03 electron. A positive imbalance makes Vzz more positive, but uneven p orbitals, which aren't counted, often outweigh it."]}, "run_times": {"this_property": ["r²SCAN+rVV10 single point with electric field gradients (4 atoms, 450 k-points): 23 s on 4 vCPUs (Intel Xeon).", "r²SCAN+rVV10 single point (4 atoms, 450 k-points): 24 s on 4 vCPUs (Intel Xeon).", "Together these used 3.1 vCPU-minutes."]}}